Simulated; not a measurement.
{"material": "amorphous Al₀.₅Hf₀.₅O₁.₂₇N₀.₃₂ on InSb", "family": "amorphous insulators on silicon, germanium and other cubic channels", "design": {"channel": "InSb", "host": "Al", "guest": "Hf", "share": 0.5, "nitrogen": 0.2}, "what": "one periodic stack of amorphous Al₀.₅Hf₀.₅O₁.₂₇N₀.₃₂ and InSb(001), with two interfaces", "formula": "Al38Hf38In48N26O106Sb40", "method": "A stack is periodic, with two abrupt interfaces on InSb(001), and has no native oxide, interlayer, hydrogen or fixed charge. Both of the channel's faces end in In. The insulator has just enough extra anions to take the electrons of the faces' cut bonds. The insulator was melted and quenched between the faces by the learned potential PET-MAD, with every mass set to 25 u, under restraints that keep the channel whole, its back bonds free of anions, the anions apart and the film unpolarised. Then r²SCAN relaxed it for up to about eight steps at one k-point, with the channel's inner planes held, and lined up the two sides by the potentials at their atoms. The insulator's edges are medians over 6 cells of the glass alone, which PET-MAD quenched and r²SCAN relaxed. They are from PBE0 with 1/ε∞ of exact exchange, in one snapshot of PET-MAD's zero-point and 300 K vibrations. The channel's edges are HSE06's at r²SCAN's lattice, with the valence edge raised as spin–orbit coupling raises r²SCAN's. The code is our DFT code, but for the channel's lattice and spin–orbit shift and the glass's ε∞, which are VASP's.", "check_against_measurements": {"summary": "This method failed its check, against internal photoemission from one group on 12 channels and photoemission from seven groups on silicon. Between channels, a change in the insulator's conduction edge over the channel's valence edge was 0.68 eV off (root mean square), where 0.5 was allowed and predicting no change gives 0.70. A change of insulator was 0.69 eV off for electrons, against 0.64, and 0.87 for holes, against 0.92. Without silica, both were about twice as far off as predicting no change. Against internal photoemission, the conduction edges of insulators other than silica lay 0.5 eV too low on silicon, on average, and 0.5 eV too high on germanium. Barriers for holes were 0.7 eV too high on average, and Al₂O₃'s and HfO₂'s on silicon 0.9 to 2.3 eV too high. Nine of the alloy channels weren't compared, SiGe among them. The channel's gap, which the barrier for electrons subtracts, is unchecked, as are the density, the permittivity and the bonds.", "properties": {}}, "caveats": ["The potential feels no long-range field, and it sets where the ions near the interface end up, and so the interface's dipole. Melting eight pairs again in r²SCAN moved their mean barriers by up to 0.7 eV, and the standard errors leave that out.", "A stack has a gap if r²SCAN gives it over 0.3 eV at its one k-point. The others are averaged in, and the mean is unsound if they are the majority.", "By our own rule, a cell is partly crystallised if its cations' strongest Bragg peak is over half a perfect crystal's. Glassy ones have 0.15 to 0.4 of it, and some lie between.", "The hybrid's gaps of these glasses can miss those of real films by about 2 eV either way. Silica's is 9.9 eV against a measured 8.9 (Afanas'ev and Stesmans, 2000)."], "caution": "Some of these results are doubtful; see the notes after them.", "against_photoemission": "This very pair wasn't compared. In the check's Al₂O₃ on InSb, the insulator's conduction edge over the channel's valence edge is 0.12 eV above one group's measured value, and the barrier for holes is 0.94 eV above what follows from that group's gap of the insulator. Nitrogen moves the valence edge, and this design may miss by another amount.", "this_stack": {"electron_barrier_ev": 3.174, "hole_barrier_ev": 2.316, "r2scan_gap_at_one_k_point_ev": 1.027}, "mean_of_all_stacks": {"electron_barrier_ev": 2.997, "hole_barrier_ev": 2.497, "percent_with_a_gap": 90.0}, "partly_crystallised": false, "strongest_bragg_peak_of_the_cations": 0.151, "mean_atom_of_the_channel_faces": {"bonds_to_insulator_anions": 2.25, "bonds_to_insulator_cations": 0.5, "bonds_along_the_face": 0.0, "share_with_under_four_bonds": 0.0}, "largest_force_left_ev_angstrom": 0.092, "quench_ps": 13.8, "structure_from_learned_potential": {"lattice_angstrom": [[13.113, 0.0, 0.0], [0.0, 13.113, 0.0], [0.0, 0.0, 33.519]], "sites_fractional": [["In", 0.0097, 0.9699, 0.4946], ["In", 0.2676, 0.3021, 0.4829], ["In", 0.996, 0.5238, 0.5144], ["In", 0.2904, 0.7924, 0.4883], ["In", 0.4895, 0.0083, 0.4961], ["In", 0.7455, 0.1592, 0.4966], ["In", 0.4839, 0.4854, 0.4653], ["In", 0.7227, 0.7747, 0.483], ["Sb", 0.1079, 0.4024, 0.4441], ["Sb", 0.3704, 0.1365, 0.4445], ["Sb", 0.1365, 0.8747, 0.4373], ["Sb", 0.3672, 0.6402, 0.4357], ["Sb", 0.6434, 0.3515, 0.4387], ["Sb", 0.8934, 0.107, 0.4412], ["Sb", 0.607, 0.8998, 0.4351], ["Sb", 0.8727, 0.6324, 0.4514], ["In", 0.0079, 0.2595, 0.3927], ["In", 0.2561, 0.0081, 0.3914], ["In", 0.9982, 0.7456, 0.394], ["In", 0.2437, 0.4999, 0.3908], ["In", 0.4986, 0.2466, 0.3915], ["In", 0.7532, 0.0033, 0.3897], ["In", 0.5036, 0.7546, 0.3891], ["In", 0.7561, 0.5024, 0.395], ["Sb", 0.125, 0.125, 0.3423], ["Sb", 0.375, 0.375, 0.3423], ["Sb", 0.125, 0.625, 0.3423], ["Sb", 0.375, 0.875, 0.3423], ["Sb", 0.625, 0.125, 0.3423], ["Sb", 0.875, 0.375, 0.3423], ["Sb", 0.625, 0.625, 0.3423], ["Sb", 0.875, 0.875, 0.3423], ["In", 0.0, 0.0, 0.2934], ["In", 0.25, 0.25, 0.2934], ["In", 0.0, 0.5, 0.2934], ["In", 0.25, 0.75, 0.2934], ["In", 0.5, 0.0, 0.2934], ["In", 0.75, 0.25, 0.2934], ["In", 0.5, 0.5, 0.2934], ["In", 0.75, 0.75, 0.2934], ["Sb", 0.125, 0.375, 0.2445], ["Sb", 0.375, 0.125, 0.2445], ["Sb", 0.125, 0.875, 0.2445], ["Sb", 0.375, 0.625, 0.2445], ["Sb", 0.625, 0.375, 0.2445], ["Sb", 0.875, 0.125, 0.2445], ["Sb", 0.625, 0.875, 0.2445], ["Sb", 0.875, 0.625, 0.2445], ["In", 0.0, 0.25, 0.1956], ["In", 0.25, 0.0, 0.1956], ["In", 0.0, 0.75, 0.1956], ["In", 0.25, 0.5, 0.1956], ["In", 0.5, 0.25, 0.1956], ["In", 0.75, 0.0, 0.1956], ["In", 0.5, 0.75, 0.1956], ["In", 0.75, 0.5, 0.1956], ["Sb", 0.125, 0.125, 0.1467], ["Sb", 0.375, 0.375, 0.1467], ["Sb", 0.125, 0.625, 0.1467], ["Sb", 0.375, 0.875, 0.1467], ["Sb", 0.625, 0.125, 0.1467], ["Sb", 0.875, 0.375, 0.1467], ["Sb", 0.625, 0.625, 0.1467], ["Sb", 0.875, 0.875, 0.1467], ["In", 0.001, 0.9982, 0.0957], ["In", 0.2554, 0.2466, 0.0991], ["In", 0.9852, 0.5137, 0.0997], ["In", 0.2517, 0.7507, 0.0958], ["In", 0.502, 0.9998, 0.0977], ["In", 0.7533, 0.2508, 0.0994], ["In", 0.4925, 0.5056, 0.0986], ["In", 0.7536, 0.7528, 0.0954], ["Sb", 0.1213, 0.3828, 0.0611], ["Sb", 0.3841, 0.1309, 0.0475], ["Sb", 0.1249, 0.8708, 0.0412], ["Sb", 0.3638, 0.616, 0.047], ["Sb", 0.6316, 0.3851, 0.0541], ["Sb", 0.8998, 0.1537, 0.0507], ["Sb", 0.6376, 0.8938, 0.0469], ["Sb", 0.8867, 0.6389, 0.0437], ["In", 0.0264, 0.29, 0.9959], ["In", 0.2602, 0.0051, 0.9995], ["In", 0.0427, 0.7176, 0.986], ["In", 0.2124, 0.481, 0.998], ["In", 0.5305, 0.2463, 0.0039], ["In", 0.7531, 0.0576, 0.0063], ["In", 0.5204, 0.7331, 0.014], ["In", 0.7262, 0.5357, 0.0046], ["Hf", 0.2435, 0.2754, 0.7499], ["Al", 0.6351, 0.9445, 0.8973], ["Hf", 0.9903, 0.7924, 0.6423], ["Hf", 0.1958, 0.4132, 0.6656], ["Hf", 0.3346, 0.5278, 0.8238], ["O", 0.1437, 0.9634, 0.5394], ["Hf", 0.4079, 0.6061, 0.6249], ["O", 0.9441, 0.7297, 0.7004], ["N", 0.7783, 0.2077, 0.5601], ["O", 0.1038, 0.1344, 0.6006], ["Hf", 0.2813, 0.0167, 0.8086], ["O", 0.9438, 0.2194, 0.8216], ["Hf", 0.4076, 0.661, 0.7234], ["O", 0.839, 0.0564, 0.812], ["O", 0.6044, 0.3358, 0.7838], ["Al", 0.1973, 0.8963, 0.6358], ["O", 0.3828, 0.2958, 0.5857], ["Al", 0.6324, 0.7179, 0.6695], ["O", 0.5961, 0.713, 0.5134], ["O", 0.1279, 0.8028, 0.7943], ["Hf", 0.0099, 0.5039, 0.9263], ["Al", 0.2754, 0.9745, 0.5506], ["Hf", 0.7415, 0.3057, 0.7446], ["O", 0.3654, 0.8845, 0.8091], ["Al", 0.6294, 0.7757, 0.7564], ["O", 0.6851, 0.4504, 0.731], ["Al", 0.8415, 0.0952, 0.5844], ["N", 0.7416, 0.8556, 0.539], ["Hf", 0.6323, 0.1986, 0.6688], ["Hf", 0.9219, 0.7362, 0.8895], ["Al", 0.9047, 0.152, 0.776], ["Al", 0.6483, 0.4058, 0.5194], ["Hf", 0.1005, 0.0437, 0.7176], ["Al", 0.2014, 0.6628, 0.6551], ["O", 0.0565, 0.6758, 0.8773], ["O", 0.8772, 0.5812, 0.9168], ["O", 0.3203, 0.4943, 0.9531], ["O", 0.7531, 0.438, 0.8676], ["O", 0.985, 0.8261, 0.5279], ["O", 0.1306, 0.4756, 0.8905], ["Hf", 0.024, 0.9142, 0.794], ["O", 0.1435, 0.3279, 0.6141], ["Hf", 0.8448, 0.355, 0.5678], ["Al", 0.6638, 0.5272, 0.6149], ["Al", 0.7169, 0.0971, 0.8295], ["Al", 0.849, 0.6542, 0.5956], ["Al", 0.3949, 0.4104, 0.9208], ["N", 0.911, 0.8664, 0.8495], ["O", 0.687, 0.5938, 0.6597], ["N", 0.2491, 0.1721, 0.7995], ["O", 0.9676, 0.0669, 0.8825], ["Al", 0.3715, 0.8008, 0.9386], ["O", 0.6966, 0.7932, 0.8019], ["O", 0.4031, 0.0204, 0.697], ["Hf", 0.5871, 0.3459, 0.8475], ["N", 0.7688, 0.2699, 0.6806], ["O", 0.5419, 0.6652, 0.7598], ["N", 0.8756, 0.4843, 0.6886], ["Hf", 0.7216, 0.1622, 0.9189], ["O", 0.8526, 0.2379, 0.9033], ["O", 0.6739, 0.8227, 0.6413], ["Al", 0.1134, 0.3823, 0.564], ["Al", 0.0187, 0.3498, 0.7393], ["N", 0.0386, 0.9059, 0.7305], ["N", 0.0783, 0.8987, 0.6065], ["Hf", 0.8493, 0.3167, 0.8487], ["O", 0.1984, 0.2974, 0.5405], ["Al", 0.9011, 0.8501, 0.7214], ["Hf", 0.6429, 0.6796, 0.8456], ["Al", 0.3825, 0.7867, 0.8454], ["O", 0.9872, 0.3639, 0.5453], ["O", 0.3724, 0.8646, 0.8906], ["N", 0.3383, 0.7976, 0.7291], ["O", 0.6326, 0.2805, 0.9054], ["N", 0.6147, 0.18, 0.7281], ["Hf", 0.251, 0.2078, 0.5859], ["N", 0.1537, 0.7893, 0.6684], ["Hf", 0.0245, 0.2271, 0.642], ["O", 0.5573, 0.5036, 0.5207], ["Al", 0.0957, 0.8065, 0.56], ["Hf", 0.1951, 0.2274, 0.9278], ["Al", 0.8461, 0.1365, 0.6844], ["O", 0.3546, 0.5447, 0.5665], ["O", 0.927, 0.3349, 0.6237], ["Hf", 0.1466, 0.6813, 0.83], ["Hf", 0.684, 0.0202, 0.7387], ["O", 0.3218, 0.5884, 0.7668], ["O", 0.754, 0.4257, 0.614], ["Hf", 0.2409, 0.5875, 0.9147], ["O", 0.2277, 0.9643, 0.7534], ["Al", 0.0366, 0.5786, 0.6027], ["O", 0.3048, 0.9073, 0.5985], ["O", 0.1974, 0.0059, 0.6675], ["O", 0.504, 0.7334, 0.8439], ["O", 0.0494, 0.1803, 0.9489], ["O", 0.286, 0.2926, 0.6842], ["O", 0.9198, 0.5587, 0.5701], ["O", 0.9492, 0.7806, 0.9437], ["O", 0.9047, 0.2773, 0.7462], ["Hf", 0.9988, 0.5834, 0.6972], ["Al", 0.8712, 0.9963, 0.8608], ["Al", 0.6646, 0.966, 0.558], ["N", 0.1033, 0.3059, 0.781], ["Hf", 0.4137, 0.3756, 0.6927], ["N", 0.3758, 0.901, 0.5239], ["Hf", 0.3818, 0.0101, 0.9119], ["O", 0.4908, 0.7519, 0.951], ["O", 0.7808, 0.9115, 0.7336], ["Al", 0.5961, 0.3884, 0.9335], ["N", 0.5799, 0.3191, 0.5513], ["Hf", 0.1791, 0.8068, 0.7301], ["O", 0.9896, 0.1296, 0.6906], ["O", 0.2978, 0.1033, 0.5504], ["Al", 0.752, 0.5297, 0.9075], ["O", 0.0472, 0.4831, 0.7396], ["O", 0.9322, 0.635, 0.6372], ["Al", 0.4537, 0.2244, 0.6215], ["O", 0.0676, 0.7076, 0.5943], ["Hf", 0.7671, 0.5697, 0.7133], ["O", 0.5704, 0.1549, 0.6104], ["O", 0.6489, 0.1564, 0.9738], ["O", 0.3348, 0.29, 0.9072], ["O", 0.7053, 0.455, 0.9496], ["Hf", 0.0971, 0.1659, 0.8218], ["O", 0.7168, 0.633, 0.5858], ["N", 0.1601, 0.5381, 0.8088], ["O", 0.5016, 0.6836, 0.6699], ["O", 0.518, 0.425, 0.8928], ["O", 0.342, 0.1475, 0.6329], ["N", 0.2869, 0.6777, 0.8522], ["O", 0.6279, 0.0705, 0.7934], ["Hf", 0.4549, 0.4219, 0.5573], ["O", 0.7775, 0.4276, 0.5247], ["O", 0.749, 0.9982, 0.5991], ["O", 0.2711, 0.0964, 0.9445], ["O", 0.4047, 0.2855, 0.7481], ["Hf", 0.5644, 0.4997, 0.7688], ["O", 0.4691, 0.7311, 0.5889], ["Al", 0.2349, 0.6127, 0.5631], ["O", 0.0717, 0.3194, 0.6892], ["O", 0.9117, 0.8142, 0.7743], ["O", 0.1327, 0.0081, 0.8277], ["Hf", 0.412, 0.9292, 0.7428], ["O", 0.5316, 0.0177, 0.9112], ["Al", 0.8298, 0.3835, 0.6565], ["N", 0.5144, 0.2962, 0.6618], ["O", 0.8913, 0.1358, 0.6308], ["O", 0.4811, 0.4704, 0.8165], ["O", 0.3424, 0.4566, 0.6469], ["N", 0.153, 0.2543, 0.8679], ["Hf", 0.5091, 0.1902, 0.7736], ["O", 0.275, 0.7151, 0.9415], ["N", 0.124, 0.5215, 0.5609], ["O", 0.8752, 0.7877, 0.5962], ["O", 0.3164, 0.6247, 0.678], ["O", 0.3859, 0.3949, 0.503], ["Al", 0.4227, 0.8541, 0.5752], ["O", 0.0208, 0.0804, 0.772], ["O", 0.2824, 0.3782, 0.8184], ["O", 0.7254, 0.0495, 0.6753], ["O", 0.4728, 0.4981, 0.7213], ["O", 0.8816, 0.895, 0.6658], ["N", 0.6488, 0.6169, 0.8994], ["O", 0.5677, 0.8947, 0.7419], ["O", 0.6493, 0.668, 0.9842], ["O", 0.8553, 0.5909, 0.7617], ["Hf", 0.6207, 0.7504, 0.5663], ["O", 0.6613, 0.8211, 0.9074], ["N", 0.7306, 0.0325, 0.8787], ["Hf", 0.3181, 0.2466, 0.847], ["Al", 0.6145, 0.7126, 0.9349], ["O", 0.8357, 0.0908, 0.9519], ["O", 0.4883, 0.3604, 0.9624], ["O", 0.4195, 0.0649, 0.7775], ["O", 0.9615, 0.3931, 0.9576], ["N", 0.1112, 0.581, 0.9619], ["O", 0.2191, 0.1462, 0.7176], ["Al", 0.8299, 0.7879, 0.8135], ["O", 0.1813, 0.329, 0.9695], ["O", 0.8109, 0.1209, 0.7388], ["O", 0.3346, 0.0835, 0.8635], ["Al", 0.0577, 0.0153, 0.5795], ["O", 0.6974, 0.7199, 0.7164], ["Al", 0.8762, 0.8744, 0.5555], ["O", 0.5521, 0.9003, 0.5722], ["Al", 0.7576, 0.9285, 0.6469], ["Al", 0.6277, 0.1957, 0.5645], ["Hf", 0.1126, 0.4033, 0.834], ["O", 0.1372, 0.6547, 0.7312], ["O", 0.6731, 0.559, 0.8075], ["Al", 0.1816, 0.5387, 0.7534], ["O", 0.2682, 0.6703, 0.6093], ["N", 0.6221, 0.0801, 0.5284], ["N", 0.8222, 0.6701, 0.845], ["O", 0.3586, 0.92, 0.9631], ["Al", 0.3021, 0.0915, 0.6788], ["O", 0.5324, 0.5142, 0.6055], ["O", 0.3395, 0.4958, 0.8825], ["Hf", 0.8297, 0.5329, 0.8141], ["N", 0.9301, 0.0131, 0.5549], ["O", 0.4784, 0.2441, 0.8342], ["Al", 0.9405, 0.1403, 0.9234], ["O", 0.8012, 0.3805, 0.7951], ["N", 0.1109, 0.5498, 0.6529], ["O", 0.2367, 0.4339, 0.7262], ["O", 0.9559, 0.4369, 0.8441], ["O", 0.2016, 0.7318, 0.5362], ["O", 0.7139, 0.2292, 0.8401]]}, "structure_after_r2scan": {"lattice_angstrom": [[13.113, 0.0, 0.0], [0.0, 13.113, 0.0], [0.0, 0.0, 33.519]], "sites_fractional": [["In", 0.0062, 0.9544, 0.4955], ["In", 0.2657, 0.2879, 0.483], ["In", 0.992, 0.4997, 0.514], ["In", 0.2816, 0.7737, 0.4877], ["In", 0.4835, 0.9885, 0.4971], ["In", 0.7453, 0.1345, 0.499], ["In", 0.4837, 0.4787, 0.4687], ["In", 0.7194, 0.7573, 0.4811], ["Sb", 0.1075, 0.3928, 0.4443], ["Sb", 0.3709, 0.1251, 0.4455], ["Sb", 0.1332, 0.8664, 0.4371], ["Sb", 0.3689, 0.6296, 0.4359], ["Sb", 0.6382, 0.3472, 0.4372], ["Sb", 0.891, 0.098, 0.4417], ["Sb", 0.6057, 0.8897, 0.4352], ["Sb", 0.8723, 0.6203, 0.4512], ["In", 0.0017, 0.2535, 0.3934], ["In", 0.2521, 0.004, 0.3918], ["In", 0.9934, 0.7399, 0.3941], ["In", 0.2405, 0.496, 0.3909], ["In", 0.4934, 0.2414, 0.3915], ["In", 0.7493, 0.9994, 0.3899], ["In", 0.4997, 0.7497, 0.3886], ["In", 0.7516, 0.4982, 0.3948], ["Sb", 0.125, 0.125, 0.3423], ["Sb", 0.375, 0.375, 0.3423], ["Sb", 0.125, 0.625, 0.3423], ["Sb", 0.375, 0.875, 0.3423], ["Sb", 0.625, 0.125, 0.3423], ["Sb", 0.875, 0.375, 0.3423], ["Sb", 0.625, 0.625, 0.3423], ["Sb", 0.875, 0.875, 0.3423], ["In", 0.0, 0.0, 0.2934], ["In", 0.25, 0.25, 0.2934], ["In", 0.0, 0.5, 0.2934], ["In", 0.25, 0.75, 0.2934], ["In", 0.5, 0.0, 0.2934], ["In", 0.75, 0.25, 0.2934], ["In", 0.5, 0.5, 0.2934], ["In", 0.75, 0.75, 0.2934], ["Sb", 0.125, 0.375, 0.2445], ["Sb", 0.375, 0.125, 0.2445], ["Sb", 0.125, 0.875, 0.2445], ["Sb", 0.375, 0.625, 0.2445], ["Sb", 0.625, 0.375, 0.2445], ["Sb", 0.875, 0.125, 0.2445], ["Sb", 0.625, 0.875, 0.2445], ["Sb", 0.875, 0.625, 0.2445], ["In", 0.0, 0.25, 0.1956], ["In", 0.25, 0.0, 0.1956], ["In", 0.0, 0.75, 0.1956], ["In", 0.25, 0.5, 0.1956], ["In", 0.5, 0.25, 0.1956], ["In", 0.75, 0.0, 0.1956], ["In", 0.5, 0.75, 0.1956], ["In", 0.75, 0.5, 0.1956], ["Sb", 0.125, 0.125, 0.1467], ["Sb", 0.375, 0.375, 0.1467], ["Sb", 0.125, 0.625, 0.1467], ["Sb", 0.375, 0.875, 0.1467], ["Sb", 0.625, 0.125, 0.1467], ["Sb", 0.875, 0.375, 0.1467], ["Sb", 0.625, 0.625, 0.1467], ["Sb", 0.875, 0.875, 0.1467], ["In", 0.0042, 0.9941, 0.0948], ["In", 0.2556, 0.2456, 0.0986], ["In", 0.9872, 0.5115, 0.0996], ["In", 0.2532, 0.7481, 0.0947], ["In", 0.5037, 0.9966, 0.0975], ["In", 0.755, 0.2497, 0.0991], ["In", 0.4929, 0.5041, 0.0981], ["In", 0.7541, 0.751, 0.0949], ["Sb", 0.1138, 0.3726, 0.0599], ["Sb", 0.3788, 0.122, 0.0469], ["Sb", 0.1201, 0.8595, 0.0395], ["Sb", 0.3589, 0.6061, 0.0454], ["Sb", 0.6265, 0.376, 0.053], ["Sb", 0.8995, 0.1489, 0.0499], ["Sb", 0.6332, 0.8844, 0.0453], ["Sb", 0.8822, 0.6294, 0.0426], ["In", 0.021, 0.2781, 0.9924], ["In", 0.2591, 0.9896, 0.9988], ["In", 0.0372, 0.6993, 0.9838], ["In", 0.2036, 0.4643, 0.9953], ["In", 0.527, 0.2326, 0.0035], ["In", 0.7518, 0.0458, 0.0075], ["In", 0.5182, 0.7208, 0.0127], ["In", 0.7231, 0.5213, 0.0027], ["Hf", 0.2379, 0.2505, 0.7476], ["Al", 0.6309, 0.9276, 0.898], ["Hf", 0.9824, 0.7668, 0.6408], ["Hf", 0.1902, 0.3897, 0.6645], ["Hf", 0.3303, 0.5083, 0.8236], ["O", 0.1384, 0.9581, 0.5376], ["Hf", 0.4009, 0.5832, 0.6245], ["O", 0.9373, 0.7061, 0.699], ["N", 0.7726, 0.1852, 0.5611], ["O", 0.099, 0.1107, 0.6009], ["Hf", 0.2751, 0.9948, 0.8074], ["O", 0.939, 0.1989, 0.8211], ["Hf", 0.402, 0.6373, 0.7227], ["O", 0.8336, 0.0361, 0.8115], ["O", 0.5999, 0.3137, 0.7822], ["Al", 0.1897, 0.8702, 0.634], ["O", 0.3777, 0.272, 0.5859], ["Al", 0.6266, 0.6959, 0.6682], ["O", 0.5907, 0.6904, 0.5092], ["O", 0.1202, 0.7785, 0.7938], ["Hf", 0.0054, 0.4894, 0.9198], ["Al", 0.2697, 0.9556, 0.5497], ["Hf", 0.7378, 0.2826, 0.7445], ["O", 0.36, 0.8627, 0.8082], ["Al", 0.6225, 0.7528, 0.7549], ["O", 0.68, 0.426, 0.7294], ["Al", 0.8355, 0.0717, 0.585], ["N", 0.7353, 0.8329, 0.538], ["Hf", 0.6273, 0.1749, 0.6683], ["Hf", 0.9101, 0.7171, 0.8888], ["Al", 0.8997, 0.13, 0.7758], ["Al", 0.6431, 0.3818, 0.5195], ["Hf", 0.0942, 0.0197, 0.7171], ["Al", 0.1946, 0.6386, 0.6548], ["O", 0.041, 0.6494, 0.8758], ["O", 0.8691, 0.5652, 0.9164], ["O", 0.3174, 0.475, 0.9527], ["O", 0.7488, 0.4181, 0.867], ["O", 0.9803, 0.806, 0.5258], ["O", 0.1348, 0.4595, 0.8882], ["Hf", 0.0167, 0.8906, 0.7933], ["O", 0.1376, 0.3046, 0.6132], ["Hf", 0.8408, 0.3331, 0.5675], ["Al", 0.6568, 0.5044, 0.6139], ["Al", 0.7116, 0.0776, 0.8288], ["Al", 0.8417, 0.6283, 0.5941], ["Al", 0.3927, 0.3926, 0.9198], ["N", 0.9032, 0.845, 0.8478], ["O", 0.6811, 0.5719, 0.6582], ["N", 0.2449, 0.1508, 0.7986], ["O", 0.9624, 0.0438, 0.8823], ["Al", 0.3674, 0.7828, 0.9383], ["O", 0.6876, 0.7709, 0.8008], ["O", 0.3956, 0.9903, 0.6951], ["Hf", 0.5837, 0.3243, 0.8457], ["N", 0.7638, 0.2468, 0.6803], ["O", 0.5371, 0.6419, 0.7588], ["N", 0.869, 0.4607, 0.6881], ["Hf", 0.7171, 0.1409, 0.9194], ["O", 0.8477, 0.2146, 0.9028], ["O", 0.6677, 0.8008, 0.6403], ["Al", 0.1085, 0.3572, 0.5632], ["Al", 0.0141, 0.3265, 0.7392], ["N", 0.0321, 0.8822, 0.73], ["N", 0.0733, 0.8713, 0.6032], ["Hf", 0.846, 0.2965, 0.849], ["O", 0.1949, 0.2737, 0.5396], ["Al", 0.8953, 0.8267, 0.7203], ["Hf", 0.6327, 0.6545, 0.8428], ["Al", 0.3738, 0.7658, 0.845], ["O", 0.9827, 0.3382, 0.5442], ["O", 0.3684, 0.8452, 0.8901], ["N", 0.3317, 0.7728, 0.7285], ["O", 0.6318, 0.26, 0.9042], ["N", 0.6085, 0.1562, 0.7272], ["Hf", 0.2462, 0.1835, 0.5854], ["N", 0.1457, 0.7652, 0.6671], ["Hf", 0.0186, 0.2032, 0.6419], ["O", 0.5566, 0.4832, 0.524], ["Al", 0.0861, 0.7772, 0.5589], ["Hf", 0.1912, 0.2088, 0.9273], ["Al", 0.84, 0.1142, 0.6843], ["O", 0.3485, 0.522, 0.5655], ["O", 0.9219, 0.312, 0.6234], ["Hf", 0.1358, 0.6576, 0.8294], ["Hf", 0.6779, 0.9978, 0.7382], ["O", 0.3178, 0.5646, 0.7658], ["O", 0.7476, 0.4032, 0.613], ["Hf", 0.241, 0.5707, 0.9137], ["O", 0.2217, 0.9397, 0.7522], ["Al", 0.0294, 0.5522, 0.6023], ["O", 0.298, 0.8838, 0.597], ["O", 0.1885, 0.9794, 0.666], ["O", 0.4921, 0.706, 0.8426], ["O", 0.0448, 0.161, 0.948], ["O", 0.2801, 0.2702, 0.6827], ["O", 0.9124, 0.5303, 0.5693], ["O", 0.944, 0.7641, 0.9421], ["O", 0.9002, 0.2547, 0.7459], ["Hf", 0.9922, 0.5595, 0.6967], ["Al", 0.8654, 0.9756, 0.8601], ["Al", 0.6589, 0.9418, 0.5579], ["N", 0.1, 0.2832, 0.7806], ["Hf", 0.4083, 0.3524, 0.6915], ["N", 0.3688, 0.8803, 0.5229], ["Hf", 0.3783, 0.991, 0.9112], ["O", 0.4868, 0.7339, 0.9503], ["O", 0.7755, 0.89, 0.7309], ["Al", 0.5943, 0.3683, 0.9317], ["N", 0.5729, 0.2939, 0.5498], ["Hf", 0.173, 0.7828, 0.7292], ["O", 0.983, 0.1062, 0.6905], ["O", 0.3012, 0.0826, 0.5503], ["Al", 0.746, 0.5119, 0.9061], ["O", 0.0413, 0.4598, 0.7389], ["O", 0.9246, 0.6102, 0.6359], ["Al", 0.4469, 0.1983, 0.6215], ["O", 0.0588, 0.68, 0.5926], ["Hf", 0.7604, 0.5464, 0.7122], ["O", 0.5629, 0.1298, 0.6099], ["O", 0.6465, 0.1425, 0.975], ["O", 0.3297, 0.2733, 0.9064], ["O", 0.7006, 0.4383, 0.9485], ["Hf", 0.0918, 0.1437, 0.8213], ["O", 0.7092, 0.609, 0.5836], ["N", 0.1557, 0.5164, 0.8074], ["O", 0.4958, 0.6609, 0.6683], ["O", 0.516, 0.4031, 0.8911], ["O", 0.335, 0.1225, 0.6326], ["N", 0.2754, 0.6587, 0.8523], ["O", 0.6224, 0.049, 0.7929], ["Hf", 0.4495, 0.3974, 0.5585], ["O", 0.7726, 0.4004, 0.5236], ["O", 0.7429, 0.9745, 0.5987], ["O", 0.2685, 0.0782, 0.9437], ["O", 0.3986, 0.2635, 0.7469], ["Hf", 0.5584, 0.474, 0.7672], ["O", 0.4626, 0.7074, 0.5862], ["Al", 0.2284, 0.5888, 0.5625], ["O", 0.0673, 0.2944, 0.6891], ["O", 0.9029, 0.7919, 0.773], ["O", 0.1274, 0.9856, 0.8266], ["Hf", 0.4057, 0.9041, 0.7422], ["O", 0.5278, 0.0016, 0.9118], ["Al", 0.8232, 0.3603, 0.6557], ["N", 0.5083, 0.2715, 0.661], ["O", 0.8863, 0.1125, 0.6307], ["O", 0.4748, 0.4469, 0.8148], ["O", 0.3362, 0.4339, 0.6455], ["N", 0.1491, 0.2314, 0.8674], ["Hf", 0.5021, 0.1673, 0.7727], ["O", 0.2704, 0.6978, 0.942], ["N", 0.1178, 0.4969, 0.56], ["O", 0.8702, 0.7611, 0.5937], ["O", 0.3103, 0.6016, 0.6772], ["O", 0.3839, 0.3805, 0.5025], ["Al", 0.4156, 0.8309, 0.5737], ["O", 0.0154, 0.0582, 0.7711], ["O", 0.2779, 0.3597, 0.8211], ["O", 0.7203, 0.0268, 0.6746], ["O", 0.4683, 0.475, 0.7194], ["O", 0.8766, 0.8714, 0.6634], ["N", 0.6436, 0.6003, 0.8978], ["O", 0.5615, 0.8715, 0.741], ["O", 0.6457, 0.6527, 0.9834], ["O", 0.8482, 0.5692, 0.7604], ["Hf", 0.6126, 0.7247, 0.5627], ["O", 0.6584, 0.8063, 0.9093], ["N", 0.7261, 0.0139, 0.8784], ["Hf", 0.3139, 0.2243, 0.8465], ["Al", 0.6106, 0.6953, 0.9337], ["O", 0.8314, 0.0699, 0.9524], ["O", 0.4866, 0.3426, 0.9609], ["O", 0.4136, 0.0424, 0.7754], ["O", 0.9616, 0.3766, 0.951], ["N", 0.1046, 0.5637, 0.9585], ["O", 0.2152, 0.1203, 0.7159], ["Al", 0.8214, 0.7663, 0.8122], ["O", 0.1759, 0.3109, 0.969], ["O", 0.8047, 0.0995, 0.7388], ["O", 0.3296, 0.0609, 0.8625], ["Al", 0.0524, 0.9927, 0.579], ["O", 0.6914, 0.6983, 0.715], ["Al", 0.8704, 0.8509, 0.5543], ["O", 0.5453, 0.8758, 0.5697], ["Al", 0.7509, 0.9057, 0.6466], ["Al", 0.621, 0.1718, 0.5645], ["Hf", 0.1113, 0.3814, 0.8333], ["O", 0.1325, 0.6307, 0.7299], ["O", 0.6664, 0.5324, 0.8065], ["Al", 0.1766, 0.5155, 0.7525], ["O", 0.2606, 0.6462, 0.6087], ["N", 0.6181, 0.0567, 0.5283], ["N", 0.8127, 0.6489, 0.8433], ["O", 0.3553, 0.9015, 0.963], ["Al", 0.2947, 0.0617, 0.6774], ["O", 0.5251, 0.4894, 0.6059], ["O", 0.3445, 0.4839, 0.8824], ["Hf", 0.8231, 0.5119, 0.813], ["N", 0.9233, 0.9907, 0.5546], ["O", 0.474, 0.2225, 0.8333], ["Al", 0.9362, 0.1179, 0.923], ["O", 0.7986, 0.3598, 0.7949], ["N", 0.1038, 0.5259, 0.6521], ["O", 0.2303, 0.4105, 0.7252], ["O", 0.9541, 0.4164, 0.8471], ["O", 0.194, 0.7085, 0.535], ["O", 0.7102, 0.2103, 0.8375]]}, "definitions": "The barrier for holes is the channel's valence edge less the insulator's, and that for electrons is the insulator's conduction edge less the channel's. By our own rule, the glass's valence edge passes over one filled level for every 20 anions, which in oxides usually puts it 0.2 to 0.7 eV under the highest, and with nitrogen can put it further. Its conduction edge passes over up to as many empty levels that are spread over fewer than ten atoms.", "notes_on_the_results": {"caveats": ["The channel has next to no gap in this calculation, and any that the real one has would lower the barrier for electrons."]}, "run_times": ["r²SCAN and HSE06 on the channel's crystal in our DFT code (8 atoms): 59 s on 16 vCPUs (AMD EPYC).", "melt, quench and vibrations of the glass with PET-MAD, 6 runs (114 atoms): 3,104 to 4,281 s each on 4 vCPUs (AMD EPYC).", "r²SCAN relaxation of the glass in our DFT code, 6 runs (114 atoms): 205 to 747 s each on 16 vCPUs (Intel Xeon).", "levels of the glass in our DFT code, once with HSE06 and twice with dielectric-dependent PBE0, 6 runs (114 atoms): 409 to 640 s each on 16 vCPUs (AMD EPYC).", "melt and quench of the insulator on the channel with PET-MAD, 10 runs (296 atoms): 1,260 to 3,901 s each on 16 vCPUs (AMD EPYC).", "r²SCAN relaxation of the stack in our DFT code, 10 runs (296 atoms): 622 to 1,046 s each on 16 vCPUs (AMD EPYC, Intel Xeon)."]}